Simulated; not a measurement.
{"formula": "CsK2BP2", "space_group": "C2/c", "property": "spin–orbit splittings at the band edges", "method": {"name": "r²SCAN with spin–orbit coupling", "program": "dft", "known_error": "In our tests on 11 semiconductors with no atom heavier than tellurium, r²SCAN's split-off energies were typically 5% under the measured ones (in Carrier and Wei, arXiv:cond-mat/0403409), while its gaps are usually too narrow, and its spin splittings have had only one test against measurement (Sakano et al., arXiv:1205.3005)."}, "notes": ["The bands, and so the gap, were made self-consistent with spin–orbit coupling, with no atom moved.", "The crystal has an inversion, which with time reversal keeps every level twofold, so no band's spins are split.", "Coordinates of k are in the reciprocal axes of the conventional cell.", "The remaining notes are on the crystal's structure and ground state.", "The gap in r²SCAN+rVV10 is typically 20 to 30% too narrow, by our tests."], "structure": {"cell": {"a": 10.028, "b": 8.681, "c": 9.105, "beta": 109.54}, "sites": [["Cs", "4e", 0, 0.1622, 0.25], ["K", "8f", 0.205, 0.4547, 0.9843], ["B", "4e", 0, 0.7701, 0.25], ["P", "8f", 0.1339, 0.2313, 0.6632]], "relaxed_in": "r²SCAN+rVV10", "starting_structure": "a calculated one from the Open Quantum Materials Database"}, "values": {"r²SCAN_gap_without_the_coupling_eV": 2.12, "r²SCAN_gap_with_the_coupling_eV": 2.12, "valence_top_at": "zone-boundary point k = (1, 0, 0)", "conduction_bottom_at": "Γ", "valence_spin_splitting_meV": 0, "valence_spin_splitting_coefficient_α_eV_Å": 0, "conduction_spin_splitting_meV": 0, "conduction_spin_splitting_coefficient_α_eV_Å": 0}, "ground_state": {"method": "r²SCAN+rVV10", "program": "dft", "energy_above_hull_meV_per_atom": 10, "magnetic_order": "none"}, "notes_on_the_results": {"notes": ["Without the coupling, neither edge is a threefold level that lies clear of the other bands, so no split-off energy is given."]}, "run_times": {"this_property": ["r²SCAN single point (12 atoms, 30 k-points): 6 s on 4 vCPUs (AMD EPYC).", "r²SCAN single point (12 atoms, 128 k-points): 7 s on 16 vCPUs (Intel Xeon).", "r²SCAN single point with band energies (12 atoms, 30 k-points, bands at 78 k-points): 15 s on 16 vCPUs (Intel Xeon).", "r²SCAN single point with band energies, 2 runs (12 atoms, 30 k-points): 9 s (bands at 20 k-points) and 9 s (bands at 9 k-points) on 4 vCPUs (AMD EPYC).", "r²SCAN+SOC single point with band energies (12 atoms, 30 k-points, with a search for the band edges over many further k-points): 16 s on 16 vCPUs (Intel Xeon).", "Together these used 12 vCPU-minutes."]}}